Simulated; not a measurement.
{"formula": "Co2Al9", "space_group": "P2_1/c", "property": "dilute substitutional solute", "of": {"solute": "Si"}, "method": {"name": "r²SCAN supercell, relaxed in a fixed cell and corrected for its strain", "program": "dft", "known_error": "In pure non-magnetic metals, plain r²SCAN missed 22 measured heats of solution by 0.13 eV on average and up to 0.5, 32 changes of volume by 0.6 Å³ and up to 3.8, with transition metals' the worst, and 18 bindings with a vacancy by 0.07 eV and up to 0.2, and all three heats at saturation were 0.3 to 0.7 eV too high; no compound was checked."}, "notes": ["One atom of Si took the place of one of Al or Co in a supercell of 88 atoms that repeats every 11.8 Å, and the atoms were relaxed in the fixed cell. Each of six unlike sites was calculated.", "An element's sites are numbered in the order in which the structure lists them."], "values": {"replaces": "Al", "site": ["Al", "4e", 0.3905, 0.6915, 0.4972], "heat_of_solution_from_its_element_eV": 0.21, "chemical_potential_of_the_replaced_atom_for_that_heat_from_its_element_eV": -0.06, "heat_of_solution_at_saturation_eV": 0.21, "change_of_volume_Å3_per_solute_atom": -3.0}, "structure": {"cell": {"a": 6.144, "b": 6.234, "c": 8.473, "beta": 95.11}, "sites": [["Co", "4e", 0.2636, 0.1179, 0.8335], ["Al", "2a", 0, 0, 0], ["Al", "4e", 0.0874, 0.71, 0.2296], ["Al", "4e", 0.216, 0.1141, 0.5435], ["Al", "4e", 0.3905, 0.6915, 0.4972], ["Al", "4e", 0.4068, 0.0362, 0.267]], "relaxed_in": "r²SCAN", "starting_structure": "a calculated one from the Materials Project"}, "ground_state": {"method": "r²SCAN", "program": "dft", "energy_above_hull_meV_per_atom": 0, "magnetic_order": "none"}, "notes_on_the_results": {"notes": ["Its heat of solution on Al4 is 0.21 eV, counted from Si (space group Fd-3m). That is for the growth of the host that favours the solute most, with a chemical potential, counted from the element at 0 K, of −0.06 eV for Al, in equilibrium with solid CoAl₃ (structure by analogy). The heat would be 0.22 eV on Al5, 0.25 eV on Al1, 0.27 eV on Al2, 0.35 eV on Al3 and 1.36 eV on Co, in the growth that favours each. So those differences needn't be site preferences. The Si prefers the site of Al4 to that of Co by 1.43 eV where the host is grown poorest in Al, and the site of Al4 to that of Co by 1.09 eV where it is poorest in Co. None of the compounds of Si that were calculated would form first in that growth, so the heat at saturation is the same. The higher the heat at saturation, the less dissolves.", "With the Si on Al4, relaxing moves the nearest atoms: 2 Co by 0.06 Å inwards; 10 Al by under 0.01 Å on average. The Si ends 0.09 Å off the site, and as nearest neighbours has 2 Co at 2.37 to 2.40 Å and 10 Al at 2.63 to 2.98 Å. By the cell's stress and the host's bulk modulus, each atom of Si would shrink the crystal by 3.0 Å³, or 21% of a mean atom's volume. This state has no moments, and no run started with one on the solute.", "On Al5 the Si would change the volume by −3.4 Å³, and has 2 Co at 2.38 Å and 7 Al at 2.66 to 2.89 Å. On Al1 it would change the volume by −3.5 Å³, and has 2 Co at 2.27 Å and 8 Al at 2.67 to 2.73 Å. On Al2 it would change the volume by −3.3 Å³, and has 2 Co at 2.37 Å and 7 Al at 2.64 to 2.89 Å. On Al3 it would change the volume by −3.0 Å³, and has 2 Co at 2.36 to 2.40 Å and 7 Al at 2.70 to 2.95 Å. On Co it would change the volume by +8.7 Å³, and has 9 Al at 2.54 to 2.66 Å.", "No site between the atoms was calculated. Each cell was relaxed again after the Si had been pushed 0.3 Å off its place, so that no symmetry could hold it. That gained no more than 0.02 eV. A lower form may still have been missed. Zero-point motion and the entropy of vibrations are left out."]}, "run_times": {"this_property": ["Choice of a supercell: 2 s on 16 vCPUs (AMD EPYC).", "r²SCAN single point, 15 runs: from 18 s (22 atoms, 500 k-points) to 5.1 min (88 atoms, 5×5×5 k-mesh) on 16 vCPUs (AMD EPYC), summing to 29 min.", "r²SCAN relaxation in a fixed cell, 18 runs (88 atoms, 16 k-points): from 36 s (4 steps) to 96 s (5 steps) on 16 vCPUs, summing to 16 min.", "Together these used 12 vCPU-hours.", "Its runs, timed or not, include those on the perfect crystal, but not any shared ones behind its elements' energies and its competing phases."]}}